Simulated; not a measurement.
{"formula": "NiU2O6", "space_group": "P321", "property": "phonon spectrum", "method": {"name": "harmonic phonons by finite displacements in r²SCAN+U", "program": "The DFT code for the forces and phonopy 4.13 for the interpolation, with our own scripts for the force constants and sums", "known_error": "In our tests of r²SCAN on magnetic insulators, mostly with a U, the highest optical frequency at Γ, without any longitudinal shift, was typically 1% from the measured one and at worst 35% (17 crystals), and the entropy, which lacks the spins' part, up to 22% too low (4)."}, "notes": ["The force constants are from frozen waves at 4 distinct wavevectors, on a superlattice that is at least 10 Å across.", "The sums over the modes are given whether or not the crystal survives to each temperature, and leave out anharmonicity, thermal expansion and the spins' part.", "The forces are those of its calculated ferrimagnetic order at 0 K.", "An instability between the calculated wavevectors could be missed, as could a weak one to a uniform strain.", "The Debye temperature is that of a Debye spectrum with the same mean frequency, and can lie far from the usual one, which rests on the sound waves.", "The dispersion's lines are in the reciprocal axes of the conventional cell, and run from Γ up to the wave that doubles the primitive cell. A point with * is interpolated, which is least sure for the lowest branches, and can make a real mode imaginary. At ζ = 0 the longitudinal modes have their shift for that direction.", "The vibrations are calculated without spin–orbit coupling, which can shift them with such heavy atoms.", "The remaining notes are on the crystal's structure and ground state.", "The ground state's moments on uranium are the spins alone, without the orbital moments that spin–orbit coupling brings. The real moments on uranium, and their order, may be quite different, or they may vanish.", "In our tests on oxides, the gap in r²SCAN with a U missed measured ones by 0.5 eV on average, and was about as often too wide as too narrow.", "With spin–orbit coupling a gap in r²SCAN+U is usually too narrow, so it needn't be nearer the real one than the gap without.", "r²SCAN+U can choose the wrong magnetic order, or give one to a crystal that really has none."], "values": {"has_imaginary_modes": false, "highest_frequency_cm-1": 740, "optical_frequencies_at_gamma_cm-1": [71, 76, 93, 93, 102, 102, 116, 116, 120, 120, 127, 128, 138, 149, 149, 160, 175, 175, 197, 197, 211, 212, 212, 212, 212, 222, 239, 239, 242, 242, 253, 256, 256, 260, 260, 277, 283, 306, 306, 306, 316, 316, 316, 322, 322, 327, 327, 341, 341, 351, 375, 375, 385, 386, 386, 390, 390, 390, 397, 397, 406, 412, 426, 426, 426, 436, 436, 440, 457, 457, 523, 543, 545, 692, 692, 698, 698, 740], "frequencies_at_zone_boundary_cm-1": {"M": [47, 48, 63, 66, 74, 93, 95, 96, 104, 110, 117, 129, 130, 130, 137, 144, 144, 151, 154, 157, 159, 184, 189, 205, 212, 221, 222, 231, 234, 238, 243, 244, 247, 250, 250, 251, 269, 271, 279, 284, 285, 289, 313, 316, 323, 326, 335, 337, 339, 345, 352, 353, 355, 356, 360, 363, 376, 378, 380, 383, 394, 402, 410, 411, 414, 414, 420, 431, 446, 452, 464, 472, 530, 535, 543, 664, 665, 676, 714, 725, 727], "A": [65, 65, 76, 76, 94, 98, 98, 101, 107, 107, 122, 128, 128, 135, 138, 138, 140, 143, 163, 166, 172, 185, 185, 216, 216, 220, 220, 232, 236, 236, 240, 244, 244, 244, 245, 245, 248, 272, 272, 302, 302, 304, 305, 305, 305, 318, 318, 351, 351, 355, 358, 358, 362, 362, 367, 373, 373, 375, 379, 379, 382, 411, 411, 420, 420, 421, 427, 427, 430, 438, 472, 472, 511, 528, 536, 685, 685, 695, 695, 716, 716], "L": [65, 71, 77, 81, 84, 85, 101, 101, 102, 107, 112, 114, 132, 134, 140, 149, 149, 159, 162, 165, 168, 201, 203, 208, 208, 217, 220, 231, 232, 232, 238, 239, 240, 244, 251, 256, 264, 274, 278, 293, 297, 301, 304, 308, 317, 328, 331, 336, 339, 345, 353, 359, 360, 372, 375, 377, 380, 386, 390, 390, 396, 397, 398, 409, 411, 417, 421, 431, 442, 443, 446, 455, 526, 529, 539, 688, 692, 695, 702, 704, 706]}, "dispersion_cm-1": {"(ζ, 0, 0)": {"ζ = 0": [0, 0, 0, 71, 76, 93, 93, 102, 102, 116, 116, 120, 120, 127, 128, 138, 149, 149, 160, 175, 175, 197, 197, 211, 212, 212, 213, 218, 222, 239, 239, 242, 243, 253, 256, 258, 260, 262, 277, 283, 306, 306, 307, 316, 316, 318, 322, 323, 327, 327, 341, 341, 351, 375, 379, 385, 386, 388, 390, 390, 397, 397, 406, 412, 423, 425, 426, 435, 436, 440, 456, 457, 523, 543, 545, 650, 692, 692, 698, 699, 740], "ζ = 1/4*": [24, 33, 48, 67, 76, 92, 98, 101, 104, 106, 112, 120, 129, 135, 136, 137, 146, 151, 159, 165, 168, 189, 192, 207, 212, 218, 219, 223, 229, 238, 241, 245, 245, 250, 253, 253, 265, 270, 275, 279, 297, 298, 310, 316, 320, 324, 329, 329, 333, 335, 340, 345, 351, 370, 371, 377, 380, 383, 385, 392, 397, 402, 404, 412, 414, 417, 423, 432, 442, 448, 461, 466, 525, 540, 544, 654, 679, 682, 708, 711, 736], "ζ = 1/2": [47, 48, 63, 66, 74, 93, 95, 96, 104, 110, 117, 129, 130, 130, 137, 144, 144, 151, 154, 157, 159, 184, 189, 205, 212, 221, 222, 231, 234, 238, 243, 244, 247, 250, 250, 251, 269, 271, 279, 284, 285, 289, 313, 316, 323, 326, 335, 337, 339, 345, 352, 353, 355, 356, 360, 363, 376, 378, 380, 383, 394, 402, 410, 411, 414, 414, 420, 431, 446, 452, 464, 472, 530, 535, 543, 664, 665, 676, 714, 725, 727]}, "(ζ, ζ, 0)": {"ζ = 0": [0, 0, 0, 71, 76, 93, 93, 102, 102, 116, 116, 120, 120, 127, 128, 138, 149, 149, 160, 175, 175, 197, 197, 211, 212, 212, 213, 218, 222, 239, 239, 242, 243, 253, 256, 258, 260, 262, 277, 283, 306, 306, 307, 316, 316, 318, 322, 323, 327, 327, 341, 341, 351, 375, 379, 385, 386, 388, 390, 390, 397, 397, 406, 412, 423, 425, 426, 435, 436, 440, 456, 457, 523, 543, 545, 650, 692, 692, 698, 699, 740], "ζ = 1/3*": [57, 58, 58, 73, 73, 74, 100, 101, 101, 117, 122, 122, 132, 132, 139, 141, 143, 143, 156, 156, 158, 187, 187, 205, 212, 220, 220, 235, 235, 236, 240, 243, 243, 251, 252, 252, 271, 271, 278, 283, 283, 291, 320, 320, 322, 328, 328, 334, 344, 344, 347, 347, 359, 359, 365, 365, 373, 377, 377, 381, 396, 396, 407, 411, 413, 413, 419, 441, 441, 455, 470, 470, 533, 533, 541, 666, 666, 666, 723, 723, 724], "ζ = 1/2": [47, 48, 63, 66, 74, 93, 95, 96, 104, 110, 117, 129, 130, 130, 137, 144, 144, 151, 154, 157, 159, 184, 189, 205, 212, 221, 222, 231, 234, 238, 243, 244, 247, 250, 250, 251, 269, 271, 279, 284, 285, 289, 313, 316, 323, 326, 335, 337, 339, 345, 352, 353, 355, 356, 360, 363, 376, 378, 380, 383, 394, 402, 410, 411, 414, 414, 420, 431, 446, 452, 464, 472, 530, 535, 543, 664, 665, 676, 714, 725, 727]}, "(0, 0, ζ)": {"ζ = 0": [0, 0, 0, 71, 76, 93, 93, 102, 102, 116, 116, 120, 120, 127, 128, 139, 149, 149, 161, 175, 183, 197, 197, 211, 212, 212, 213, 213, 225, 239, 239, 242, 242, 255, 256, 256, 260, 260, 277, 283, 306, 306, 307, 316, 316, 316, 322, 322, 327, 327, 341, 341, 351, 375, 375, 385, 386, 386, 390, 390, 397, 397, 400, 406, 425, 426, 426, 436, 436, 439, 457, 457, 523, 540, 545, 692, 692, 692, 698, 698, 740], "ζ = 1/4*": [51, 51, 77, 79, 83, 83, 88, 88, 89, 121, 126, 127, 129, 131, 134, 136, 145, 145, 157, 174, 181, 185, 194, 203, 212, 213, 221, 224, 231, 234, 241, 242, 245, 252, 259, 259, 267, 270, 273, 274, 294, 300, 302, 313, 320, 322, 329, 330, 336, 342, 345, 349, 352, 352, 370, 379, 381, 383, 383, 388, 402, 406, 408, 409, 412, 422, 426, 433, 435, 449, 450, 481, 516, 535, 541, 685, 691, 692, 699, 701, 733], "ζ = 1/2": [65, 65, 76, 76, 94, 98, 98, 101, 107, 107, 122, 128, 128, 135, 138, 138, 140, 143, 163, 166, 172, 185, 185, 216, 216, 220, 220, 232, 236, 236, 240, 244, 244, 244, 245, 245, 248, 272, 272, 302, 302, 304, 305, 305, 305, 318, 318, 351, 351, 355, 358, 358, 362, 362, 367, 373, 373, 375, 379, 379, 382, 411, 411, 420, 420, 421, 427, 427, 430, 438, 472, 472, 511, 528, 536, 685, 685, 695, 695, 716, 716]}}, "density_of_states": {"bin_width_cm-1": 40, "percent_of_modes": [0, 5, 8, 10, 5, 9, 11, 7, 10, 11, 9, 4, 0, 4, 0, 0, 2, 4, 1]}, "mean_frequency_cm-1": 305, "mean_frequency_by_element_cm-1": {"Ni": 212, "U": 146, "O": 374}, "debye_temperature_of_the_mean_frequency_K": 585, "widest_gap_cm-1": 105, "branch_groups": [{"branches": 72, "range_cm-1": [0, 481], "kinetic_energy_percent": {"O": 63, "U": 25, "Ni": 12}}, {"branches": 3, "range_cm-1": [511, 545], "kinetic_energy_percent": {"O": 96}}, {"branches": 6, "range_cm-1": [650, 740], "kinetic_energy_percent": {"O": 97}}], "zero_point_energy_meV_per_atom": 56.7, "vibrational_free_energy_meV_per_atom": {"50 K": 56, "100 K": 55, "200 K": 44, "298 K": 25, "600 K": -70, "1000 K": -254}, "vibrational_entropy_J_per_K_mol_atoms": {"50 K": 1.6, "100 K": 5.6, "200 K": 14.6, "298 K": 22.1, "600 K": 37.7, "1000 K": 50.0}, "isochoric_heat_capacity_J_per_K_mol_atoms": {"50 K": 3.3, "100 K": 9.0, "200 K": 16.9, "298 K": 20.4, "600 K": 23.6, "1000 K": 24.4}, "isochoric_specific_heat_at_298_K_J_per_g_K": 0.291, "mean_on_site_force_constant_N_per_m": {"Ni": 174, "U": 427, "O": 152}, "rms_displacement_along_one_axis_at_298_K_Å": {"Ni": 0.072, "U": 0.06, "O": 0.088}, "rms_displacement_along_one_axis_at_0_K_Å": {"Ni": 0.04, "U": 0.026, "O": 0.059}, "rms_displacement_by_axis_at_298_K_Å": {"Ni": {"c": 0.078, "perpendicular to c": 0.069}, "U": {"c": 0.057, "perpendicular to c": 0.062}, "O": {"c": 0.089, "perpendicular to c": 0.087}}}, "structure": {"cell": {"a": 9.066, "c": 5.031}, "sites": [["Ni", "1a", 0, 0, 0], ["Ni", "2d", "1/3", "2/3", 0.4958], ["U", "3e", 0.356, 0, 0], ["U", "3f", 0.6904, 0, 0.5], ["O", "6g", 0.097, 0.2209, 0.224], ["O", "6g", 0.1136, 0.5695, 0.2658], ["O", "6g", 0.2208, 0.4468, 0.7272]], "relaxed_in": "r²SCAN+U (U = 2.4 eV on Ni and 1 eV on uranium)", "starting_structure": "a calculated one from the Materials Project"}, "ground_state": {"method": "r²SCAN+U", "program": "dft", "energy_above_hull_meV_per_atom": 0, "magnetic_order": "ferrimagnetic"}, "notes_on_the_results": {"notes": ["The LO–TO splitting is from Born charges and ε∞ found by perturbation theory with PBEsol+U, on the crystal as relaxed in PBEsol+U, with a U of 6.2 eV on Ni and 4 eV on uranium, so the longitudinal modes and the highest frequency are less sure than the rest.", "The optical frequencies at Γ are without the shift of the longitudinal modes, which takes none above the highest.", "The zone's boundary is listed only where a wave doubles the cell. The softest mode there has 80% of its kinetic energy on U and 13% on O, and moves the atoms mostly perpendicular to c."]}, "run_times": {"this_property": ["r²SCAN+U single point, 129 runs (spin-polarised): from 82 s (27 atoms, 72 k-points) to 15 min (54 atoms, 36 k-points) on 16 vCPUs (AMD EPYC), summing to 21 h.", "PBEsol+U single point, 2 runs (27 atoms, 36 k-points, spin-polarised): 96 s to 1.9 min each on 4 vCPUs (AMD EPYC).", "PBEsol+U single point (27 atoms, 128 k-points, spin-polarised): 81 s on 16 vCPUs (AMD EPYC).", "PBEsol+U search for the lowest filling of the orbitals (27 atoms, 9 k-points, spin-polarised, light settings): 67 s on 4 vCPUs (AMD EPYC).", "PBEsol+U relaxation (27 atoms, 36 k-points, spin-polarised, 6 steps): 2.7 min on 16 vCPUs (AMD EPYC).", "PBEsol+U single point with band energies, 6 runs (27 atoms, 128 k-points, spin-polarised): from 69 s (bands at 8 k-points) to 1.8 min (bands at 40 k-points) on 16 vCPUs (AMD EPYC), summing to 8.8 min.", "PBEsol+U DFPT permittivity and Born charges with their ground state (27 atoms, 36 k-points, spin-polarised): 8.1 min on 16 vCPUs (AMD EPYC).", "phonopy, phonon spectrum and thermal properties from given force constants (27 atoms): 6 s on 4 vCPUs (AMD EPYC).", "phonopy, phonon density of states from given force constants (27 atoms): 3 s on 4 vCPUs (AMD EPYC).", "phonopy, phonon dispersion from given force constants (27 atoms): 2 s on 4 vCPUs (AMD EPYC).", "Together these used 347 vCPU-hours."]}}